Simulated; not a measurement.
{"formula": "CsHoZnTe3", "space_group": "Cmcm", "property": "an insulator's quasiparticle gap, as photoemission measures it", "method": {"name": "G₀W₀, starting from the crystal as relaxed in r²SCAN+rVV10", "program": "dft", "settings": {"start": "HSE06"}, "as_run": ["G₀W₀ from HSE06, by the DFT code, on the structure that r²SCAN+rVV10 relaxed in the DFT code, with the screening's full dependence on frequency and without spin–orbit coupling or phonons."], "by_quantity": ["band gap, least direct gap: G₀W₀ from HSE06"], "in_general": "One step of many-body perturbation theory corrects a starting functional's band edges for screened exchange and correlation. Excitons, phonons and spin–orbit coupling, which usually lower absorption edges, are left out. Started from r²SCAN it averaged 0.1 eV above 24 simple solids' measured gaps, and started from HSE06 0.3, scattering by 0.2. From r²SCAN, shallow filled d levels left gaps too narrow, by 1.4 eV in CuCl and 0.5 in ZnO, probably partly because our basis is incomplete. The DFT code calculates the quasiparticle levels. Our own scripts extrapolate them in plane waves and k-points, interpolate the corrections onto the crystal's denser bands, and for heavy atoms may estimate spin–orbit coupling from its effect in r²SCAN.", "caveats": ["Our PAW files hold the 4f electrons of Ho in the core, as those of a trivalent ion, so its 4f moments and levels are left out unless a method treats that shell by name."]}, "notes": ["G₀W₀ from HSE06, by the DFT code, on the structure that r²SCAN+rVV10 relaxed in the DFT code, with the screening's full dependence on frequency and without spin–orbit coupling or phonons.", "The 4f electrons of Ho are held in the core, so this is the gap between the other bands, and any 4f level inside it is missed. There is no harder PAW file with that core, so every run has the usual one for Ho. Spin–orbit coupling on Te can narrow the gap by tenths of an eV or more where its p or d states form a band edge, above all a degenerate one, and any change that the coupling has been found to make in this crystal's gap by another method is a guide to how much."], "values": {"band_gap_by_G₀W₀_from_HSE06_in_eV": 2.81, "least_direct_gap_by_G₀W₀_from_HSE06_in_eV": 2.83, "excess_of_the_least_direct_gap_over_the_band_gap_by_G₀W₀_from_HSE06_in_eV": 0.01}, "structure": {"cell": {"a": 4.364, "b": 16.744, "c": 11.568}, "sites": [["Cs", "4c", 0, 0.2554, 0.25], ["Ho", "4a", 0, 0, 0], ["Zn", "4c", 0, 0.5402, 0.25], ["Te", "4c", 0, 0.9419, 0.25], ["Te", "8f", 0, 0.3775, 0.5562]], "relaxed_in": "r²SCAN+rVV10", "starting_structure": "a measured one from the Crystallography Open Database"}, "notes_on_the_results": {"notes": ["Band gap by G₀W₀: 2.81 eV, indirect, from Γ to the zone-boundary point k = (0, 1, 0). The least direct gap is 2.83 eV, at Γ. Other k-points, in another valley or along a flat band, lie so near an edge in energy that whether the gap is direct is too close to tell. Taken at face value, the conduction band is 0.01 eV higher at Γ than at the zone-boundary point k = (0, 1, 0). In r²SCAN+rVV10 the conduction-band bottom is at Γ, where G₀W₀'s band is too near its own bottom to tell which is lower. Here k is in the reciprocal axes of the conventional cell.", "In HSE06, G₀W₀'s two edge states lie 2.09 eV apart. With bare exact exchange in place of HSE06's exchange and correlation they would lie 7.3 eV apart, so screening takes back 4.5 eV. The quasiparticles' weights Z are 0.80 at the top and 0.81 at the bottom.", "Convergence: 20 k-points, with the screening and the empty bands cut off at 100 eV, give an unconverged 2.62 eV. Extrapolating the mesh, from 6 and 20 points, changes that by +0.01 eV. Extrapolating the basis, by runs with harder PAW files and cutoffs of up to 260 eV on a coarser mesh, from r²SCAN, and by a remainder that is fitted to higher cutoffs in small cells, changes it by +0.18 eV. The numerical error is about ±0.06 eV, mostly from the basis."], "on_the_method": {"caveats": ["The numerical error is about ±0.06 eV, mostly from the basis."], "uncertainty_of_the_calculation": {"band gap": "0.06 eV"}}}, "run_times": {"this_calculation": ["G₀W₀@HSE06 quasiparticle energies with their ground state (12 atoms, 6 k-points, 1,040 bands, 100 eV screening cutoff): 2.5 min on 4 vCPUs (AMD EPYC).", "G₀W₀@HSE06 quasiparticle energies with their ground state (12 atoms, 20 k-points, 1,040 bands, 100 eV screening cutoff): 92 s on 16 vCPUs (AMD EPYC).", "G₀W₀@r²SCAN quasiparticle energies with their ground state, 2 runs (12 atoms, 4 k-points): 42 s (1,040 bands, 100 eV screening cutoff) and 1.7 min (1,121 bands, 105 eV screening cutoff) on 4 vCPUs (AMD EPYC).", "G₀W₀@r²SCAN quasiparticle energies with their ground state (12 atoms, 4 k-points, 2,122 bands, 165 eV screening cutoff): 56 s on 16 vCPUs (AMD EPYC).", "G₀W₀@r²SCAN quasiparticle energies with their ground state (12 atoms, 4 k-points, 4,111 bands, 260 eV screening cutoff): 1.8 min on 60 vCPUs (AMD EPYC).", "r²SCAN+rVV10 single point with band energies (12 atoms, 24 k-points, bands at 8 k-points): 14 s on 4 vCPUs (AMD EPYC).", "Together these used 2.8 vCPU-hours."]}}